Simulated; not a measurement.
{"material": "amorphous Sb₂₉As₂₁Se₃₂Te₁₈", "family": "selector and phase-change alloys", "design": {"base": "Se", "second": "Te", "second_percent": 18, "third": "Sb", "third_percent": 29, "fourth": "As", "fourth_percent": 21}, "nominal_atomic_percent": {"As": 21.0, "Sb": 29.0, "Se": 32.0, "Te": 18.0}, "method": "One cell of this glass, which learned potentials quenched from the melt and DFT then relaxed. One cell's values scatter about the glass's. The melts were cooled under a load, which was chosen to bring six trial glasses near their measured densities. So fast a quench leaves more disorder than a real glass has, and the composition may really crystallise or unmix. VASP then calculated the cells in r²SCAN+rVV10 at one k-point, without spin. A cell counts as relaxed if no force is over 0.15 eV/Å. A learned potential proposes how the ions follow a strain or a field, and directions in which it slides are pinned. That can leave one cell's modulus a fifth too high. The moduli are Voigt's averages, an upper bound. Neighbours are counted within 0.4 Å of the sum of their covalent radii but not across four-membered rings, and their means are over the atoms. The mean bond length averages each kind of bond's median. The formation energy is from the elements' crystals and molecules, whose runs had their own cutoff and k-meshes, with no correction. The electrons' responses are plain r²SCAN's. The spectrum is of independent electrons on a finer mesh, with the empty bands raised by HSE06's shift. Tauc's line is fitted where α is 100,000 to 400,000 per cm. The index is at 1550 nm, from that spectrum alone. The index leaves out the defects' absorption, below the Tauc gap or under 0.25 eV in r²SCAN. A nearly gapless cell's index can be a fifth from the others'.", "check_against_measurements": {"summary": "Against measurements on chalcogenide films and glasses, this method's mean error, and its root-mean-square error in a change, were: density 3% low and 4% (32 cases, and 1 with no value); Young's modulus 14% low and 20% (32 cases); index 7% high and 11% (18 cases); dielectric constant κ 4% high and 24% (8 cases, and 2 with no value); Tauc gap 22% low and 29% (27 cases). Over amorphous materials of all sorts, they were 1% high and 2% for 50 bond lengths, and 1% high and 13% for 53 coordination numbers. Between like materials the Tauc gap did no better than predicting no change. There were too few cases to judge dielectric constant κ. No formation energy or thermal conductivity was compared.", "properties": {"density": {"bar": "met", "least_change_taken_as_resolved": "10%"}, "Young's modulus": {"bar": "missed, with an error in a change of 20%, against a bar of 13% and 44% for predicting no change", "least_change_taken_as_resolved": "22%"}, "refractive index": {"bar": "missed, with an error in a change of 11%, against a bar of 3.5% and 22% for predicting no change", "least_change_taken_as_resolved": "13%"}, "mean bond length": {"bar": "missed, with an error in a change of 2.7% among films, against a bar of 2% and 22% for predicting no change", "least_change_taken_as_resolved": "4%"}, "mean coordination number": {"bar": "missed, with an error in a change of 13% (15% among films), against a bar of 10% and 69% for predicting no change", "least_change_taken_as_resolved": "17%"}}, "failed": {"Tauc gap, between like materials": "an error in a change of 29%, against a bar of 9% and 24% for predicting no change"}}, "atoms_in_the_cell": {"As": 21, "Sb": 29, "Se": 32, "Te": 18}, "density_g_per_cm3": 5.302, "youngs_modulus_gpa": 17.574, "mean_coordination": 2.54, "mean_bond_length_angstrom": 2.653, "formation_energy_ev_per_atom": -0.045, "bulk_modulus_gpa": 16.174, "shear_modulus_gpa": 6.662, "failures": [], "structure_from_the_learned_potential": {"cubic_cell_side_angstrom": 14.429, "positions_angstrom": {"As": [[5.985, 9.255, 12.812], [11.173, 2.65, 1.671], [6.324, 8.044, 0.528], [8.736, 7.636, 11.953], [4.926, 14.249, 0.68], [5.642, 3.27, 1.808], [12.067, 0.92, 3.135], [2.406, 6.572, 6.251], [6.983, 0.778, 3.895], [8.055, 9.231, 1.891], [1.547, 4.957, 9.218], [8.938, 1.613, 1.041], [14.167, 2.185, 3.771], [11.676, 0.183, 13.369], [4.779, 1.105, 2.786], [6.821, 12.764, 1.038], [12.623, 2.255, 14.21], [7.856, 2.874, 2.897], [0.262, 6.258, 7.554], [8.489, 13.987, 2.361], [11.757, 10.787, 12.335]], "Sb": [[4.165, 12.697, 4.63], [5.221, 5.5, 13.657], [0.998, 13.578, 8.825], [7.363, 4.178, 12.117], [1.294, 4.06, 0.766], [11.685, 4.366, 12.797], [14.298, 12.131, 13.101], [11.083, 11.145, 6.851], [6.167, 1.933, 13.989], [4.09, 2.079, 7.213], [8.654, 9.879, 10.411], [7.396, 2.113, 9.336], [10.357, 5.221, 8.885], [3.118, 10.198, 7.658], [12.559, 8.443, 13.555], [14.395, 12.698, 4.047], [4.036, 8.792, 1.782], [9.49, 14.056, 5.589], [3.719, 12.277, 11.416], [7.393, 12.663, 9.427], [6.663, 5.245, 6.646], [13.046, 2.324, 9.181], [7.859, 8.72, 7.886], [11.065, 8.434, 3.802], [8.745, 13.672, 12.785], [1.966, 8.737, 12.727], [13.728, 9.128, 6.014], [0.066, 7.085, 2.759], [1.044, 1.222, 12.482]], "Se": [[6.77, 0.271, 7.678], [13.25, 14.41, 11.504], [12.541, 6.328, 4.343], [1.637, 8.502, 4.952], [4.257, 10.797, 13.588], [14.399, 11.609, 6.438], [0.002, 8.461, 8.465], [14.27, 4.055, 10.731], [5.976, 11.557, 2.941], [13.398, 5.184, 1.06], [2.565, 7.144, 0.313], [11.027, 7.098, 11.635], [2.01, 13.535, 13.744], [8.403, 11.097, 6.883], [0.687, 0.526, 5.237], [10.571, 1.858, 4.787], [9.719, 13.643, 10.395], [3.204, 13.129, 7.631], [5.214, 3.558, 5.319], [0.532, 10.011, 0.113], [9.906, 7.744, 1.501], [4.903, 10.48, 5.762], [1.036, 1.65, 1.819], [4.848, 7.343, 11.781], [14.268, 7.439, 11.881], [6.29, 13.728, 11.659], [2.428, 0.784, 10.318], [3.931, 7.506, 7.786], [2.264, 11.879, 3.084], [8.672, 3.6, 7.408], [7.859, 6.127, 10.273], [13.086, 9.692, 2.825]], "Te": [[10.34, 7.586, 7.194], [5.08, 3.801, 9.193], [2.12, 4.902, 3.381], [5.082, 10.31, 9.713], [11.359, 13.815, 7.668], [8.252, 5.76, 4.196], [10.604, 2.661, 10.773], [1.145, 11.145, 10.409], [12.581, 13.023, 0.835], [3.803, 3.031, 12.843], [11.403, 9.897, 9.872], [9.157, 4.775, 14.155], [9.431, 10.971, 13.579], [7.107, 8.293, 4.249], [1.41, 3.177, 7.251], [10.847, 12.043, 4.118], [12.315, 4.004, 7.1], [4.509, 6.574, 3.494]]}}, "structure_relaxed_by_dft": {"cubic_cell_side_angstrom": 14.596, "positions_angstrom": {"As": [[5.982, 9.172, 12.996], [11.317, 2.569, 1.631], [6.287, 8.013, 0.595], [8.799, 7.924, 12.177], [4.957, 14.416, 0.789], [5.845, 3.282, 1.728], [12.27, 0.887, 3.149], [2.344, 6.611, 6.187], [7.143, 0.851, 3.92], [8.023, 9.268, 1.945], [1.56, 5.158, 9.221], [9.097, 1.535, 0.984], [14.342, 2.218, 3.744], [11.783, 0.169, 13.401], [4.902, 1.209, 2.845], [6.913, 12.962, 1.077], [12.781, 2.201, 14.321], [8.068, 2.906, 2.794], [0.205, 6.402, 7.525], [8.603, 14.152, 2.402], [11.794, 11.071, 12.604]], "Sb": [[4.434, 12.941, 4.655], [5.262, 5.49, 13.912], [1.156, 13.721, 8.958], [7.456, 4.307, 12.232], [1.208, 4.122, 0.778], [11.83, 4.355, 13.012], [14.482, 12.23, 13.32], [11.391, 11.372, 6.997], [6.184, 1.833, 14.082], [4.126, 2.078, 7.288], [8.777, 10.058, 10.487], [7.52, 2.155, 9.446], [10.475, 5.216, 8.898], [3.241, 10.333, 7.712], [12.468, 8.604, 13.753], [0.172, 12.909, 4.041], [3.966, 8.715, 1.852], [9.743, 14.248, 5.674], [3.851, 12.206, 11.433], [7.39, 12.855, 9.4], [6.59, 5.365, 6.802], [13.3, 2.444, 9.416], [8.144, 8.805, 7.973], [11.084, 8.603, 3.902], [8.738, 13.915, 12.794], [1.839, 8.891, 13.005], [13.981, 9.352, 6.034], [14.469, 7.211, 2.75], [1.059, 1.126, 12.609]], "Se": [[6.927, 0.352, 7.709], [13.431, 14.45, 11.608], [12.576, 6.509, 4.445], [1.622, 8.541, 4.863], [4.321, 10.816, 13.687], [0.33, 11.771, 6.405], [0.137, 8.638, 8.428], [14.473, 4.342, 10.794], [6.138, 11.709, 2.966], [13.401, 5.044, 1.293], [2.45, 7.196, 0.342], [11.062, 7.244, 11.918], [2.06, 13.655, 13.876], [8.725, 11.17, 6.932], [0.716, 0.592, 5.246], [10.692, 1.863, 4.705], [9.665, 13.875, 10.381], [3.437, 13.212, 7.874], [5.396, 3.492, 5.442], [0.537, 10.188, 0.274], [9.854, 7.713, 1.71], [5.093, 10.75, 5.898], [0.987, 1.673, 1.75], [4.773, 7.268, 12.007], [14.276, 7.696, 12.132], [6.288, 13.825, 11.655], [2.483, 0.78, 10.476], [3.926, 7.549, 7.686], [2.494, 12.182, 3.104], [8.659, 3.722, 7.496], [7.939, 6.352, 10.549], [13.118, 9.712, 2.744]], "Te": [[10.604, 7.607, 7.3], [5.076, 3.616, 9.435], [2.064, 4.924, 3.385], [5.121, 10.149, 9.875], [11.704, 14.067, 7.717], [8.146, 5.865, 4.4], [10.845, 2.659, 10.93], [1.139, 11.286, 10.484], [12.678, 13.201, 0.753], [3.692, 3.03, 13.344], [11.534, 10.223, 10.101], [9.271, 4.753, 14.283], [9.39, 11.255, 13.742], [7.016, 8.412, 4.282], [1.527, 3.324, 7.323], [11.157, 12.224, 4.239], [12.377, 3.914, 7.23], [4.487, 6.389, 3.372]]}}, "run_times": ["melt and quench on a learned NEP in LAMMPS, and an anneal on PET-MAD-S 1.6, 6 runs (100 atoms): 994 to 1,260 s each on 4 vCPUs (AMD EPYC).", "r²SCAN+rVV10 relaxation in VASP, 6 runs (100 atoms): 467 to 1,822 s each on 16 vCPUs (AMD EPYC, Intel Xeon).", "r²SCAN response to a field in VASP, 4 runs (100 atoms): 1,125 to 6,830 s each on 16 vCPUs (AMD EPYC, Intel Xeon).", "r²SCAN+rVV10 elastic constants in VASP, 6 runs (100 atoms): 526 to 1,027 s each on 16 vCPUs (AMD EPYC, Intel Xeon).", "HSE06 levels in VASP, 4 runs (100 atoms): 186 to 325 s each on 16 vCPUs (AMD EPYC, Intel Xeon).", "r²SCAN optical spectrum in VASP, 4 runs (100 atoms): 519 to 795 s each on 16 vCPUs (AMD EPYC).", "r²SCAN+rVV10 force constants in VASP, 3 runs (100 atoms): 493 to 1,014 s each on 16 vCPUs (AMD EPYC)."]}